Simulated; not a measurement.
{"formula": "CeTe3", "space_group": "Cmcm", "property": "relaxed structure and ground state", "method": {"name": "PBE", "program": "dft", "in_general": "The crystal is relaxed with density functional theory in a plane-wave PAW code, using PBE, a GGA functional, with spin. DFT starts from a learned potential's guess (PET-MAD or PET-OMat) where that lies near the starting structure, and from the starting structure too where the guess goes far. A few collinear magnetic orders are tried wherever a moment survives, and the relaxation keeps the starting symmetry unless such an order lowers it. All this is at 0 K, for perfectly ordered crystals, without zero-point energy, spin–orbit coupling, a Hubbard U or long-range dispersion forces.", "caveats": ["The ground state's runs didn't search the filling of the open d or f shell, so a state of lower energy, perhaps with a gap, may have been missed."]}, "notes": ["Ce's 4f electrons are in the valence. Functionals often place such levels poorly, and we haven't tested PBE on them."], "values": {"volume_Å3_per_atom": 33.19, "density_g_per_cm3": 6.54, "formation_energy_eV_per_atom": -0.985, "band_gap_eV": 0.0, "magnetic_order": "antiferromagnetic", "net_spin_moment_μB_per_formula_unit": 0.0, "largest_atomic_spin_moment_μB": 0.76}, "structure": {"cell": {"a": 4.417, "b": 27.145, "c": 4.429}, "sites": [["Ce", "4c", 0, 0.1722, 0.25], ["Te", "4c", 0, 0.2938, 0.25], ["Te", "4c", 0, 0.581, 0.25], ["Te", "4c", 0, 0.919, 0.25]], "relaxed_in": "PBE", "starting_structure": "a calculated one from the Materials Project", "before_relaxation": {"space_group": "Cmcm", "cell": {"a": 4.391, "b": 26.255, "c": 4.393}, "sites": [["Ce", "4c", 0, 0.1689, 0.25], ["Te", "4c", 0, 0.2951, 0.25], ["Te", "4c", 0, 0.5741, 0.25], ["Te", "4c", 0, 0.9261, 0.25]]}}, "notes_on_the_results": {"notes": ["Relaxed CeTe₃: space group Cmcm, 8 atoms in the primitive cell, 33.19 Å³ per atom, 6.54 g/cm³", "Neighbours: Ce has 9 Te (4 at 3.26, 1 at 3.30 and 4 at 3.32 Å). Te1 has 5 Ce (4 at 3.26 and 1 at 3.30 Å). Te2 has 4 Te at 3.13 Å and 2 Ce at 3.32 Å. Te3 has 4 Te at 3.13 Å and 2 Ce at 3.32 Å.", "The strongest bonds, judged by their lengths, form layers, and the shortest contact between those is Te–Te at 4.92 Å.", "Formation energy: −0.985 eV per atom, from fcc Ce (space group Fm-3m) and trigonal Te (space group P3_121).", "Magnetism: undecided, since the lowest states are too close to rank with confidence. One has a net moment of 0.7 μB per formula unit, and the results here are for another, which is antiferromagnetic, with no net moment. Spins are parallel out to 4.42 Å, and opposed in all of the Ce–Ce pairs at 5.26 Å and in none at 6.25 Å. The spins form alternating (010) layers, 4.2 to 9.3 Å apart. The pairs that Te bridges at over 140° are Ce–Te–Ce at 6.25 Å (147°), all parallel. The moments within atomic spheres, whose radii are about 0.4 of each atom's shortest bond and so grow with it, are Ce ±0.76 μB.", "This is the lowest state found from ten collinear starts. On the structure relaxed from parallel spins, rougher runs with fewer k-points give the states these energies in meV per Ce, by the share of Ce–Ce pairs that are opposed: none at 4.42 Å, all at 5.26 Å, none at 6.25 Å and none at 9.57 Å, −1.1; this order (none at 4.42 Å, all at 5.26 Å, none at 6.25 Å and all at 9.57 Å), −1.0; all at 4.42 Å, half at 5.26 Å, none at 6.25 Å and half at 9.57 Å, −0.3; none at 4.42 Å, none at 5.26 Å, none at 6.25 Å and all at 9.57 Å, 0.0; parallel, 0; half at 4.42 Å, half at 5.26 Å, all at 6.25 Å and none at 9.57 Å, +13.6. With each relaxed and with the full k-points, this state lies 1.8 meV per Ce below parallel spins. The list leaves out further states, from +13.6 up.", "Band gap (PBE): none, so it is a metal. The density of states at the Fermi level, averaged over about 0.1 eV, is 1.18 per eV per atom."]}, "run_times": {"this_calculation": ["PBE single point, 9 runs: from 6 s (8 atoms, 120 k-points, light settings) to 2.5 min (16 atoms, 60 k-points, spin-polarised, light settings) on 4 vCPUs, summing to 13 min.", "PBE single point, 5 runs (spin-polarised, light settings): from 46 s (16 atoms, 60 k-points) to 2.3 min (16 atoms, 80 k-points) on 16 vCPUs, summing to 8.2 min.", "PBE relaxation, 3 runs (8 atoms, spin-polarised): from 53 s (144 k-points, 8 steps) to 2.6 min (495 k-points, 6 steps) on 16 vCPUs (AMD EPYC), summing to 5.8 min.", "PBE single point with band energies (8 atoms, 495 k-points, bands at 182 k-points, spin-polarised): 1.7 min on 16 vCPUs (AMD EPYC).", "Together these used 5.0 vCPU-hours."]}}